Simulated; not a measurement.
{"formula": "Ti2IrIn", "space_group": "P4/mmm", "property": "magnetic moments under pressure", "method": {"name": "r²SCAN, from cells of slightly less and more volume with the shape and atoms relaxed, at 0 K", "program": "dft", "known_error": "In our tests of r²SCAN on three strongly magnetic metals, the net moment's fall with pressure was within 12% of the measured one in two of them, but three times too small in YFe₂, and in 29 crystals whose d ln m/d ln V was 1 or more, another meta-GGA found no magnetic order in half, and typically differed by a factor of two in the rest."}, "notes": ["The values leave out spin–orbit coupling.", "The remaining notes are on the crystal's structure and ground state.", "r²SCAN can give a metal moments that are too large, or that the real one lacks, and can choose the wrong order."], "values": {"log_moment_slope_with_log_volume": 1.44, "hydrostatic_bulk_modulus_GPa": 140}, "structure": {"cell": {"a": 2.916, "c": 8.041}, "sites": [["Ti", "2g", 0, 0, 0.2143], ["Ir", "1c", 0.5, 0.5, 0], ["In", "1d", 0.5, 0.5, 0.5]], "relaxed_in": "r²SCAN", "starting_structure": "a calculated one from the Alexandria database"}, "ground_state": {"method": "r²SCAN", "program": "dft", "energy_above_hull_meV_per_atom": 25, "magnetic_order": "antiferromagnetic"}, "notes_on_the_results": {"notes": ["With 2% less and more volume (steps of 0.02 in ln V), and the shape and atoms relaxed, in the same magnetic order, the pressure changes by +2.93 and −2.66 GPa, which is a bulk modulus of 140 GPa. Each 1% of volume changes a by 0.29% and c by 0.42%.", "The integral of the spin density's size, which is 0.40 μB per atom, changes by −2.81% when squeezed and by +2.95% when stretched, so d ln m/d ln V is 1.44."]}, "run_times": {"this_property": ["r²SCAN relaxation in a fixed cell, 5 runs (4 atoms, 3,072 k-points, spin-polarised): from 11 s (1 step) to 26 s (3 steps) on 16 vCPUs (AMD EPYC), summing to 89 s."]}}